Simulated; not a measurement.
{"formula": "LaTi2Al20", "space_group": "Fd-3m", "property": "the elastic constants, and the bulk, shear and Young's moduli, in a hybrid", "method": {"name": "small strains in a hybrid, starting from the crystal as relaxed in HSEsol", "program": "dft", "run_in": "HSEsol", "as_run": ["The DFT code strained the relaxed crystal in HSEsol. Its stresses are corrected for a coarse k-mesh by runs of r²SCAN. r²SCAN has next to no gap there, so a second coarse mesh checks that correction."], "in_general": "The crystal is strained slightly along each independent direction, in the hybrid that relaxed it and its own magnetic order. Each cell's atoms are relaxed on a coarse k-mesh, and r²SCAN's change of stress on a fine one corrects for that, except in a magnetic or correlated insulator, or where a strain nearly closes r²SCAN's gap. The moduli are Hill's means at 0 K. The DFT code relaxes the crystal and each strained cell's atoms, and gives the stresses. Our own scripts combine them and fit the constants.", "caveats": ["Those differ slightly, which adds to the error of any difference between the runs, and can by itself fail a check."]}, "structure": {"origin_choice": 2, "cell": {"a": 14.608}, "sites": [["La", "8a", 0.125, 0.125, 0.125], ["Ti", "16d", 0.5, 0.5, 0.5], ["Al", "16c", 0, 0, 0], ["Al", "48f", 0.4878, 0.125, 0.125], ["Al", "96g", 0.0591, 0.0591, 0.3256]], "relaxed_in": "HSEsol", "starting_structure": "a measured one from the Crystallography Open Database"}, "values": {"bulk_modulus_in_GPa": 94, "shear_modulus_in_GPa": 71, "Young's_modulus_in_GPa": 171}, "notes_on_the_results": {"notes": ["The DFT code strained the relaxed crystal in HSEsol. Its stresses are corrected for a coarse k-mesh by runs of r²SCAN. r²SCAN has next to no gap there, so a second coarse mesh checks that correction.", "Elastic constants in GPa (atoms relaxed under strains of about 2%): C₁₁ = 179, C₁₂ = 52.1, C₄₄ = 77.0.", "A polycrystal, by Hill's mean: bulk modulus 94.3 GPa, shear modulus 71.2 GPa, Young's modulus 171 GPa, Poisson's ratio 0.20.", "With 16 k-points on the coarse mesh in place of 8, the bulk and shear moduli are 94.1 and 68.3 GPa, and single strains' stiffnesses move by up to 7%.", "Held at HSEsol's lattice and not its own, and with its atoms relaxed, r²SCAN gives a bulk modulus of 96.2 GPa and a shear modulus of 70.1 GPa."], "on_the_method": {"caveats": ["With 16 k-points on the coarse mesh in place of 8, the bulk and shear moduli are 94.1 and 68.3 GPa, and single strains' stiffnesses move by up to 7%."]}}, "run_times": {"this_calculation": ["r²SCAN relaxation in a fixed cell for the elastic constants, 3 runs (46 atoms, 6×6×6 k-mesh): from 24 s (3 steps) to 75 s (4 steps) on 16 vCPUs (AMD EPYC), summing to 2.8 min.", "HSEsol relaxation in a fixed cell for the elastic constants, 2 runs (46 atoms, 2×2×2 k-mesh, 5 steps): 7.0 min each on 16 vCPUs (AMD EPYC).", "r²SCAN single point for the elastic constants, 4 runs (46 atoms): from 19 s (2×2×2 k-mesh) to 23 s (16 k-points) on 4 vCPUs (Intel Xeon), summing to 83 s.", "r²SCAN single point for the elastic constants, 2 runs (46 atoms, 6×6×6 k-mesh): 22 to 50 s each on 16 vCPUs.", "HSEsol single point for the elastic constants, 2 runs (46 atoms, 16 k-points): 2.0 to 2.8 min each on 32 vCPUs (AMD EPYC).", "Together these used 7.5 vCPU-hours."]}}